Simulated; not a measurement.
{"formula": "C6H10N6O4", "space_group": "P-1", "property": "relaxed structure and formation energy", "method": {"name": "r²SCAN+rVV10", "program": "dft", "known_error": "On molecular and organic crystals with hydrogen in our tests, none with a Hubbard U, it put 14 formation energies 0.1 eV per atom below their measured enthalpies, and made volumes 5% too small, on average. Its competing phases and elements may have used any of our builds. Put on one zero, their energies agreed within 0.13 meV per atom in nine of ten, but about one magnetic run in fifty ended in another state."}, "notes": ["The hull is built from a list of measured and predicted phases of these elements, in the same method. Most of those were relaxed by a learned potential and then loosely by DFT, which in a few left the potential's cell as it was.", "The formation energy leaves out zero-point energy, which matters with so much hydrogen, and in our tests those of compounds rich in N–H bonds lay 0.06 to 0.19 eV per atom below their measured enthalpies.", "The cohesive energy is relative to free atoms, and not to free molecules.", "An organic compound can lie far above the hull and still keep, since its bonds change only over high barriers.", "The groups are judged by their atoms' distances, and leave out bonds to metals.", "A label such as C1 counts that element's sites, in the structure's order.", "The formation energy is relative to graphite, H₂ molecules, O₂ molecules and N₂ molecules.", "In a crystal of molecules, the gap in r²SCAN+rVV10 was typically 35 to 45% narrower than by G₀W₀ in our tests."], "values": {"formation_energy_eV_per_atom": -0.518, "energy_above_hull_meV_per_atom": 60, "cohesive_energy_eV_per_atom": 4.74, "band_gap_eV": 4.67, "gap_is_direct": false, "least_direct_gap_eV": 4.73, "density_g_per_cm3": 1.74, "volume_Å3_per_atom": 8.47, "magnetic_order": "none", "covalent_groups_of_non_metals_per_formula_unit": {"C3H7N6": 1, "C3H3O4": 1}, "dimensions_of_bonding": 0, "is_polar": false, "nearest_neighbours_Å": {"H–N": 1.01, "H–O": 1.05, "C–H": 1.09, "C–O": 1.22, "C–N": 1.32}, "neighbours": {"C1, C2 and C5": "3 N at 1.32 to 1.36 Å", "C3": "2 H at 1.09 and 1.10 Å (104° apart) and 2 C at 1.51 and 1.52 Å (C–C–C 118°)", "C4 and C6": "2 O at 1.22 to 1.31 Å (121 to 125° apart) and 1 C at 1.51 to 1.52 Å", "H1, H4 and H6": "1 N at 1.01 to 1.02 Å, facing 1 O at 1.82 to 1.99 Å (N–H···O 137 to 175°)", "H2 and H3": "1 C at 1.09 to 1.10 Å", "H5": "1 N at 1.01 Å, facing 1 O at 2.03 Å (N–H···O 135°)", "H7": "1 N at 1.03 Å, facing 1 N at 1.90 Å (N–H···N 175°)", "H8": "1 O at 1.05 Å, facing 1 O at 1.44 Å (O–H···O 159°)", "H9": "1 N at 1.05 Å, facing 1 O at 1.62 Å (N–H···O 178°)", "H10": "1 N at 1.02 Å, facing 1 N at 2.00 Å (N–H···N 178°)", "O1, O2 and O3": "1 C at 1.22 to 1.28 Å", "O4": "1 H at 1.05 Å and 1 C at 1.31 Å", "N1, N4 and N6": "2 H at 1.01 to 1.03 Å (117 to 121° apart) and 1 C at 1.32 to 1.33 Å", "N2 and N3": "2 C at 1.32 to 1.35 Å (116° apart)", "N5": "1 H at 1.05 Å and 2 C at 1.36 Å (C–N–C 119°)"}, "lowest_mixture_of_other_formulas": [{"formula": "NH4CH2O2N", "space_group": "Ibam", "share_of_atoms": 0.529, "formation_energy_eV_per_atom": -0.731, "structure_is_from": "the Materials Project"}, {"formula": "NH4HCO3", "space_group": "Pccn", "share_of_atoms": 0.192, "formation_energy_eV_per_atom": -0.965, "structure_is_from": "the Materials Project"}, {"formula": "C", "share_of_atoms": 0.164}, {"formula": "N2", "space_group": "P4_2/mnm", "share_of_atoms": 0.115, "formation_energy_eV_per_atom": -0.047, "structure_is_from": "the Materials Project"}], "energy_above_that_mixture_meV_per_atom": 60}, "measured": ["Measured at 298 K: a = 5.207 Å, b = 7.511 Å, c = 13.112 Å, α = 100.32°, β = 98.08° and γ = 106.34° (Eppel and Bernstein, Crystal Growth & Design, 2009; COD 4508921). The relaxed volume is 7.1% smaller. In the measured cell, the relaxed fractional coordinates put every atom but H within 0.14 Å of its measured place, and every H within 0.25 Å. A measured place of H is often rough, above all where it was found with X-rays, which hardly see H and put it too near the atom that it is bonded to.", "Measured: volume 9.09 Å³/atom (293 K, diffraction).", "Measured: volume 9.12 Å³/atom (298 K, diffraction)."], "structure": {"cell": {"a": 5.112, "b": 7.239, "c": 12.979, "alpha": 104.48, "beta": 95.85, "gamma": 105.57}, "sites": [["C", "2i", 0.0091, 0.1644, 0.1845], ["C", "2i", 0.0821, 0.7874, 0.9799], ["C", "2i", 0.2257, 0.672, 0.4443], ["C", "2i", 0.3012, 0.7356, 0.3465], ["C", "2i", 0.3455, 0.3797, 0.1221], ["C", "2i", 0.4571, 0.7147, 0.5386], ["H", "2i", 0.0836, 0.1132, 0.332], ["H", "2i", 0.0754, 0.7453, 0.4746], ["H", "2i", 0.1088, 0.5129, 0.4181], ["H", "2i", 0.2073, 0.7705, 0.1312], ["H", "2i", 0.2431, 0.0146, 0.7447], ["H", "2i", 0.2665, 0.4599, 0.7907], ["H", "2i", 0.3322, 0.436, 0.9201], ["H", "2i", 0.3414, 0.1473, 0.569], ["H", "2i", 0.4043, 0.3203, 0.2731], ["H", "2i", 0.4543, 0.9263, 0.0783], ["O", "2i", 0.1304, 0.6935, 0.2643], ["O", "2i", 0.3054, 0.1694, 0.4616], ["O", "2i", 0.3996, 0.6359, 0.6118], ["O", "2i", 0.4397, 0.1629, 0.647], ["N", "2i", 0.0542, 0.9182, 0.7378], ["N", "2i", 0.1729, 0.8762, 0.9045], ["N", "2i", 0.1729, 0.3392, 0.0299], ["N", "2i", 0.2612, 0.8301, 0.0704], ["N", "2i", 0.2697, 0.2917, 0.2001], ["N", "2i", 0.4045, 0.4919, 0.8595]], "relaxed_in": "r²SCAN+rVV10", "before_relaxation": {"source": "a measured one from the Crystallography Open Database", "space_group": "P-1", "cell": {"a": 5.207, "b": 7.511, "c": 13.112, "alpha": 100.32, "beta": 98.08, "gamma": 106.34}, "sites": [["C", "2i", 0.0126, 0.1578, 0.1852], ["C", "2i", 0.0783, 0.7912, 0.9791], ["C", "2i", 0.2242, 0.6701, 0.4403], ["C", "2i", 0.2991, 0.7261, 0.3412], ["C", "2i", 0.3459, 0.3692, 0.1216], ["C", "2i", 0.4506, 0.7158, 0.5362], ["H", "2i", 0.067, 0.109, 0.3252], ["H", "2i", 0.097, 0.739, 0.4598], ["H", "2i", 0.099, 0.535, 0.418], ["H", "2i", 0.203, 0.772, 0.1238], ["H", "2i", 0.217, 0.005, 0.7461], ["H", "2i", 0.296, 0.486, 0.8009], ["H", "2i", 0.349, 0.461, 0.919], ["H", "2i", 0.355, 0.157, 0.563], ["H", "2i", 0.393, 0.31, 0.2669], ["H", "2i", 0.412, 0.905, 0.0741], ["O", "2i", 0.1329, 0.6776, 0.2589], ["O", "2i", 0.3143, 0.1748, 0.466], ["O", "2i", 0.3945, 0.6464, 0.6118], ["O", "2i", 0.4475, 0.1713, 0.6517], ["N", "2i", 0.0495, 0.9225, 0.736], ["N", "2i", 0.1677, 0.8815, 0.9037], ["N", "2i", 0.1742, 0.3328, 0.0296], ["N", "2i", 0.2556, 0.8297, 0.0688], ["N", "2i", 0.2708, 0.2821, 0.2002], ["N", "2i", 0.4062, 0.5083, 0.861]]}}, "notes_on_the_results": {"notes": ["DFT reaches this structure both by itself and after a learned potential has taken the relaxation's first steps. No distortion of lower symmetry was looked for, except any that an order of spins or orbitals brings, so the crystal may be unstable against one.", "Its volume ends 7% smaller than in the measured structure from which it began. The calculation leaves out thermal and zero-point expansion.", "The strongest bonds, judged by their lengths, form separate C₃H₇N₆ and C₃H₃O₄ groups, and the shortest contact between those is H–O at 1.62 Å. Between atoms other than H it is O–N at 2.67 Å.", "Learned potentials relaxed some other structures of this formula and put them higher, and DFT didn't calculate them. The nearest are in space groups Pna2_1 and Pbca, and are estimated to lie about 100 and 105 meV per atom higher.", "The relaxed crystal is itself among the listed phases, and the Materials Project or the COD lists a sample in its space group.", "No moments survive from a start with parallel spins.", "The band gap is indirect, from the zone-boundary point k = (0, 0.5, −0.5) to a point near k = (0.35, −0.33, 0.21). The least direct gap lies at the zone-boundary point k = (0, 0.5, 0). Here k is in the reciprocal axes of the conventional cell."]}, "run_times": {"relaxation_and_ground_state": ["The learned potential PET-MAD, first guess at the structure, which DFT may not use (52 atoms): 33 s on 4 vCPUs (AMD EPYC).", "r²SCAN+rVV10 single point, 2 runs (52 atoms, 24 k-points, spin-polarised): 14 to 15 s each on 16 vCPUs (AMD EPYC).", "r²SCAN+rVV10 relaxation, 5 runs (52 atoms): from 10 s (18 k-points, 5 steps) to 34 s (24 k-points, 14 steps) on 16 vCPUs (AMD EPYC), summing to 1.8 min.", "r²SCAN+rVV10 single point with band energies, 2 runs (52 atoms, 24 k-points): 14 s (bands at 44 k-points) and 25 s (bands at 107 k-points) on 16 vCPUs (AMD EPYC).", "Together these used 49 vCPU-minutes."]}}